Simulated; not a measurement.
{"formula": "GdScS3", "space_group": "Pnma", "property": "relaxed structure and ground state", "method": {"name": "r²SCAN0", "program": "dft", "in_general": "The crystal is relaxed with density functional theory in a plane-wave PAW code, using r²SCAN0, a hybrid of r²SCAN with a quarter of exact exchange, with spin. DFT starts from a learned potential's guess (PET-MAD or PET-OMat) where that lies near the starting structure, and from the starting structure too where the guess goes far. A few collinear magnetic orders are tried wherever a moment survives, and the relaxation keeps the starting symmetry unless such an order lowers it. All this is at 0 K, for perfectly ordered crystals, without zero-point energy, spin–orbit coupling, a Hubbard U or long-range dispersion forces. Here r²SCAN relaxes each crystal first and searches its magnetic orders. r²SCAN0 then relaxes it again on a coarser k-mesh, and its energy is corrected to the usual mesh by the change that r²SCAN shows between the two. In HSE06, where we tested it, that leaves an error of about 2 meV per atom in an insulator, and up to 20 in a metal. Where both functionals give a crystal no moments and a gap of over 0.15 eV, and r²SCAN shows that the coarser mesh displaces its structure, that is corrected in the same way."}, "values": {"volume_Å3_per_atom": 21.53, "density_g_per_cm3": 4.6, "formation_energy_eV_per_atom": -2.389, "band_gap_eV": 3.77, "least_direct_gap_eV": 3.88, "magnetic_order": "antiferromagnetic", "net_spin_moment_μB_per_formula_unit": 0.0, "largest_atomic_spin_moment_μB": 7.01}, "structure": {"cell": {"a": 7.044, "b": 9.52, "c": 6.423}, "sites": [["Gd", "4c", 0.0976, 0.25, 0.4619], ["Sc", "4a", 0, 0, 0], ["S", "4c", 0.455, 0.25, 0.6379], ["S", "8d", 0.186, 0.5675, 0.6781]], "relaxed_in": "r²SCAN0", "starting_structure": "a measured one from the Crystallography Open Database", "before_relaxation": {"space_group": "Pnma", "cell": {"a": 7.036, "b": 9.457, "c": 6.383}, "sites": [["Gd", "4c", 0.0985, 0.25, 0.4626], ["Sc", "4a", 0, 0, 0], ["S", "4c", 0.4553, 0.25, 0.6385], ["S", "8d", 0.1849, 0.5669, 0.6752]]}}, "measured": ["Measured at an unlisted temperature: a = 7.036 Å, b = 9.457 Å and c = 6.383 Å (Jin et al., Journal of Solid State Chemistry 182, 1075, 2009; COD 1528608). The relaxed volume is 1.4% larger. In the measured cell, the relaxed fractional coordinates put every atom within 0.03 Å of its measured place."], "notes_on_the_results": {"notes": ["Relaxed GdScS₃: space group Pnma, 20 atoms in the primitive cell, 21.53 Å³ per atom, 4.60 g/cm³", "Neighbours: Gd has 8 S (6 at 2.76 to 2.94 and 2 at 3.38 Å) [1 more S at 3.98 Å]. Sc has 6 S (2 at 2.53, 2 at 2.56 and 2 at 2.57 Å) [ScS₆ octahedron]. S1 has 2 Sc at 2.56 Å and 2 Gd at 2.76 Å. S2 has 2 Sc at 2.53 and 2.57 Å and 3 Gd (1 at 2.80, 1 at 2.94 and 1 at 3.38 Å). The shortest Gd–Sc distance is 3.71 Å.", "Formation energy: −2.389 eV per atom, from hcp Gd (space group P6_3/mmc, antiferromagnetic in the lowest state that our search found in r²SCAN0, unlike the real metal), hcp Sc (space group P6_3/mmc, ferromagnetic in the lowest state that our search found in r²SCAN0, unlike the real metal) and orthorhombic S₈ (space group Fddd).", "Magnetism: undecided, since the lowest states are too close to rank with confidence. One has a net moment of 3.5 μB per formula unit, and the results here are for another, which is antiferromagnetic, with no net moment. That doubt is from r²SCAN's search. Spins are parallel out to 4.45 Å, and opposed in all of the Gd–Gd pairs at 4.98 Å and in none at 5.11 Å. The spins form alternating (010) layers, 4.8 Å apart. The pairs that S bridges at over 140° are Gd–S–Gd at 6.13 Å (151°), all opposed. The moments within atomic spheres, whose radii are about 0.4 of each atom's shortest bond and so grow with it, are Gd ±7.01 μB. r²SCAN searched the magnetic orders from 13 collinear starts, and its best with opposed spins was then relaxed in r²SCAN0, as were parallel spins. In r²SCAN0 it lies 0.5 meV per Gd below them, which is too little to rank them. In r²SCAN itself, the best order with opposed spins lies 0.5 meV per Gd below parallel spins.", "r²SCAN had relaxed the crystal to 21.57 Å³ per atom.", "Band gap (r²SCAN0): 3.77 eV, indirect, from Γ to the zone-boundary point k = (0.5, 0, 0.5). The least direct gap is 3.88 eV, at Γ. On this structure r²SCAN's gap is 2.10 eV, and direct. Here k is in the reciprocal axes of the conventional cell."]}, "run_times": {"this_calculation": ["r²SCAN single point, 12 runs (20 atoms, spin-polarised): from 22 s to 48 s (both of those: 18 k-points, light settings) on 4 vCPUs (Intel Xeon), summing to 6.4 min.", "r²SCAN single point, 13 runs (spin-polarised): from 9 s (40 atoms, 9 k-points, light settings) to 62 s (40 atoms, 8 k-points, light settings) on 16 vCPUs, summing to 5.8 min.", "r²SCAN relaxation (20 atoms, 24 k-points, spin-polarised, 5 steps): 19 s on 16 vCPUs (Intel Xeon).", "r²SCAN0 single point, 2 runs (20 atoms, 18 k-points, spin-polarised): 2.3 to 3.8 min each on 16 vCPUs (Intel Xeon).", "PBEsol+U single point, 2 runs (20 atoms, 8 k-points, spin-polarised): 22 to 24 s each on 4 vCPUs (Intel Xeon).", "r²SCAN0 single point, 2 runs (20 atoms, 18 k-points, spin-polarised): 9.5 to 12 min each on 16 vCPUs (Intel Xeon).", "r²SCAN0 relaxation, 2 runs (20 atoms, 18 k-points, spin-polarised, 4 steps): 1.9 to 9.0 min each on 16 vCPUs.", "r²SCAN single point with band energies, 2 runs (20 atoms, 96 k-points, spin-polarised): 22 s (bands at 4 k-points) and 41 s (bands at 57 k-points) on 16 vCPUs (AMD EPYC).", "r²SCAN0 single point with band energies (20 atoms, 24 k-points, bands at 3 k-points, spin-polarised): 99 s on 16 vCPUs (AMD EPYC).", "Together these used 13 vCPU-hours."]}}